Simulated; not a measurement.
{"formula": "SrPt2InSn", "space_group": "P2_1/m", "property": "orbital make-up of the electronic states", "method": {"name": "r²SCAN, with Löwdin's projections of the states", "program": "our DFT code", "known_error": "In our tests on 61 crystals, our DFT code and VASP agreed within 0.05 eV on a centre and 1 point on a share nine times in ten, but another choice of orbitals often changes a share by 10 to 60% of itself, and typically moves a centre by 0.1 eV, or by 0.3 for an early metal's d and 0.7 for a metal's p."}, "notes": ["Our DFT code projects the states on free atoms' orbitals, made orthogonal by Löwdin's method, and our own script averages over energy, so counts and shares are approximate.", "A shell's centre is the mean energy of the middle 80% of its filled states, over all its element's atoms, and its marks are the means around their 10% and 90% points. Its count includes its share of the bonds, so a formally empty shell has one too.", "Energies are from the Fermi level, and states are counted down to −12 eV, or −17 for In 5s, In 5p, Sn 5s and Sn 5p. A shell may have gaps between its marks, so its centre is a mean and needn't be a level. Weight in a distant band can pull a mark far out, and the centre too.", "Densities of states are of both spins, and are converged to about 5%, except beside narrow peaks and in dips. Those at the Fermi level are averaged over about 0.1 eV, so beside a steep edge they take in its tail.", "The rest of the states lies in shells that aren't named, such as most elements' outer s, or in no orbital, as between the atoms. Most metals' empty p shells aren't projected on, so their neighbours' counts and shares take in part of that weight.", "The empty d shell of Sr is projected on for the shares, and not for the counts.", "The d shell of Sr is wide enough to take in part of the neighbours' states, so its weight at the Fermi level can be too high.", "These states are calculated without spin–orbit coupling, which would split In 5p, Pt 5d and Sn 5p."], "structure": {"cell": {"a": 4.824, "b": 4.637, "c": 10.444, "beta": 93.2}, "sites": [["Sr", "2e", 0.2347, 0.25, 0.244], ["Pt", "2e", 0.272, 0.25, 0.6343], ["Pt", "2e", 0.8222, 0.25, 0.0029], ["In", "2e", 0.7561, 0.25, 0.5035], ["Sn", "2e", 0.3083, 0.25, 0.8866]], "relaxed_in": "r²SCAN", "starting_structure": "a calculated one from the Open Quantum Materials Database"}, "values": {"filled_shells": {"Pt 5d": {"electrons_per_atom": 9.2, "centre_eV": -3.29, "lower_mark_eV": -4.8, "upper_mark_eV": -1.9}, "In 5s": {"electrons_per_atom": 1.3, "centre_eV": -5.7, "lower_mark_eV": -8.1, "upper_mark_eV": -1.4}, "In 5p": {"electrons_per_atom": 2.2, "centre_eV": -3.04, "lower_mark_eV": -6.7, "upper_mark_eV": -0.4}, "Sn 5s": {"electrons_per_atom": 1.5, "centre_eV": -7.84, "lower_mark_eV": -9.6, "upper_mark_eV": -2.0}, "Sn 5p": {"electrons_per_atom": 2.9, "centre_eV": -3.44, "lower_mark_eV": -5.7, "upper_mark_eV": -0.6}}, "states_at_the_fermi_level_per_eV_per_atom": 0.47, "mean_states_per_eV_per_atom_in_ranges_from_the_fermi_level": {"−1.5 to 0 eV": 0.43, "−0.3 to 0 eV": 0.41, "0 to 0.3 eV": 0.52, "0 to 1.5 eV": 0.42}, "shares_at_the_fermi_level_percent": {"In 5p": 24, "Pt 5d": 22, "Sn 5p": 20, "Sr 4d": 19, "Sn 5s": 3, "In 5s": 2, "the rest": 10}, "states_at_the_fermi_level_per_eV_per_atom_of_its_element": {"Sr 4d": 0.44, "Pt 5d": 0.26, "In 5s": 0.05, "In 5p": 0.57, "Sn 5s": 0.073, "Sn 5p": 0.46}}, "ground_state": {"method": "r²SCAN", "program": "our DFT code", "energy_above_hull_meV_per_atom": 0, "magnetic_order": "none"}, "notes_on_the_results": {"notes": ["Within 1.5 eV of the Fermi level the density of states, per eV and atom and averaged over about 0.1 eV, is highest (0.53) at +0.15 eV. Within 1.5 eV of the Fermi level it is lowest (0.34) at +1.25 eV."]}, "run_times": {"this_property": ["Our DFT code, r²SCAN single point with density of states, 2 runs (10 atoms, 256 k-points, 1,372-point k-mesh for the density of states): 51 to 53 s each on 16 vCPUs (AMD EPYC).", "Of these, the runs added for the analysis of the shells (methods run: r²SCAN) used 14 vCPU-minutes.", "Of these, the runs added for the analysis of the Fermi level (methods run: r²SCAN) used 14 vCPU-minutes.", "A calculation may also rest on runs that weren't added for it."]}}